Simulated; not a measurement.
{"formula": "Nb5Ge3", "space_group": "I4/mcm", "property": "thermal expansion", "method": {"name": "the quasi-harmonic approximation to first order (Grüneisen's relation), by finite displacements in r²SCAN", "program": "The DFT code for the forces and stresses, with our own scripts for the phonons and their sums", "known_error": "In our test of r²SCAN on 24 metals, mostly elements, the mean coefficient near 300 K was typically 10% from the measured one, and nine in ten were within 27%, while along an axis r²SCAN and PBEsol differed by up to 7 × 10⁻⁶/K in seven metals, and by 17 in a layered one."}, "notes": ["The phonons are frozen waves at 2 special wavevectors, in supercells of up to 32 atoms, with the crystal pulled and pushed by up to 0.8%.", "The modes and the stiffness are kept as at 0 K, so above 300 K a real crystal's coefficient usually rises further than these do.", "The full quasi-harmonic approximation, which lets the crystal soften as it swells and here, as a simplification, takes each frequency as a straight line in the strain, is no surer than the first order.", "In our test, a finer set of wavevectors typically moved the Grüneisen parameter of a group of modes by under 0.1, but by up to 0.4, and its mean frequency by up to 6%.", "The listed modes are at the volume of 0 K, and their Grüneisen parameters are for pressure from all sides. A single mode's is less sure than a group's, above all at a low frequency.", "In a metal the axes are much less sure than their mean.", "Left out are defects, melting and other changes of phase, and any anharmonicity beyond the modes' shift with strain.", "A mean coefficient is over the directions, and at one temperature unless a range is named. The bulk moduli are Reuss's bound. Those at 0 and 300 K are the static lattice's at those temperatures' volumes, so they have only the softening that comes from swelling. The modes are grouped by frequency, and their Grüneisen parameters are weighted by heat capacity. Those, the thermal pressures and any compliances are at the volume of 0 K with zero-point motion, and the mean coefficient is the thermal pressure over three times the modulus there.", "Wavevectors q are in the reciprocal axes of the conventional cell. After ≡ comes the shortest equivalent one."], "caution": "The crystal's structure or ground state is in some doubt; see the notes after the results.", "structure": {"cell": {"a": 10.188, "c": 5.138}, "sites": [["Nb", "4b", 0, 0.5, 0.25], ["Nb", "16k", 0.0758, 0.2222, 0], ["Ge", "4a", 0, 0, 0.25], ["Ge", "8h", 0.1654, 0.6654, 0]], "relaxed_in": "r²SCAN", "starting_structure": "a calculated one from the Materials Project"}, "values": {"mean_linear_expansion_at_300_K_1e-6_per_K": 7.7, "expansion_by_axis_at_300_K_1e-6_per_K": {"a": 6.3, "b": 6.3, "c": 10.6}, "thermal_pressure_by_axis_at_300_K_MPa_per_K": {"a": 4.1, "b": 4.1, "c": 4.5}, "compliances_at_0_K_per_TPa": {"S11 + S12": 2.43, "S13": -0.83, "S33": 3.84}, "mean_linear_expansion_by_temperature_1e-6_per_K": {"100 K": 4.9, "200 K": 7.1, "300 K": 7.7, "400 K": 8.0, "500 K": 8.1, "700 K": 8.2, "1000 K": 8.4, "1300 K": 8.4}, "mean_linear_expansion_from_300_to_1000_K_1e-6_per_K": 8.2, "fully_quasi_harmonic_expansion_at_300_K_1e-6_per_K": 8.0, "electrons_part_of_expansion_1e-6_per_K": 0.1, "mean_gruneisen_parameter_at_300_K": 1.84, "mean_frequency_by_third_of_the_modes_cm-1": {"lowest": 119, "middle": 180, "highest": 252}, "gruneisen_parameter_by_third_of_the_modes": {"lowest": 2.0, "middle": 1.9, "highest": 1.7}, "part_of_mean_expansion_by_third_of_the_modes_1e-6_per_K": {"lowest": 2.9, "middle": 2.6, "highest": 2.2}, "thermal_pressure_at_300_K_MPa_per_K": 4.3, "zero_point_swelling_percent_of_volume": 0.32, "volume_at_300_K_Å3_per_atom": 16.8, "density_at_300_K_g_per_cm3": 8.43, "static_bulk_modulus_GPa": 188, "bulk_modulus_at_0_K_GPa": 186, "bulk_modulus_at_300_K_GPa": 183, "heat_capacity_at_constant_pressure_at_300_K_J_per_K_mol_atoms": 23.9, "specific_heat_at_300_K_J_per_g_K": 0.28, "electrons_part_of_heat_capacity_J_per_K_mol_atoms": 0.3, "calculated_wavevectors": [{"at": "q = (0, 0, 1) ≡ (1, 0, 0)", "percent_of_zone": 50.0, "modes_as_cm-1_and_gruneisen_parameter": [[88, 2.5], [88, 2.5], [88, 1.4], [90, 1.3], [90, 1.0], [102, 1.6], [102, 1.6], [117, 2.8], [117, 2.8], [119, 1.6], [119, 1.6], [129, 1.9], [131, 1.3], [148, 2.6], [148, 2.6], [160, 1.6], [167, 2.7], [171, 1.56], [172, 1.64], [172, 1.64], [172, 2.17], [173, 1.86], [177, 2.29], [181, 2.02], [181, 1.84], [181, 1.84], [183, 3.1], [186, 1.53], [192, 1.42], [192, 1.42], [194, 1.68], [206, 1.47], [206, 1.47], [211, 1.64], [231, 1.37], [233, 1.71], [233, 1.71], [237, 1.49], [237, 1.49], [244, 1.81], [250, 1.59], [262, 1.67], [262, 1.85], [262, 1.85], [283, 1.72], [283, 1.72], [291, 1.98], [316, 1.71]]}, {"at": "q = (1/2, 0, 1/2)", "percent_of_zone": 50.0, "modes_as_cm-1_and_gruneisen_parameter": [[101, 1.6], [101, 1.6], [110, 2.1], [110, 2.1], [115, 2.4], [115, 2.4], [118, 2.2], [118, 2.2], [125, 1.8], [125, 1.8], [134, 2.2], [134, 2.2], [138, 1.8], [138, 1.8], [149, 2.2], [149, 2.2], [160, 1.7], [160, 1.7], [164, 2.0], [164, 2.0], [169, 1.9], [169, 1.9], [171, 2.06], [171, 2.06], [179, 2.03], [179, 2.03], [190, 1.62], [190, 1.62], [198, 1.92], [198, 1.92], [204, 1.64], [204, 1.64], [216, 1.56], [216, 1.56], [242, 1.55], [242, 1.55], [245, 1.73], [245, 1.73], [248, 1.7], [248, 1.7], [255, 1.65], [255, 1.65], [259, 1.76], [259, 1.76], [272, 1.67], [272, 1.67], [280, 1.66], [280, 1.66]]}]}, "measured": ["Measured: density 8.55 g/cm³ (W5Si3 type, X-ray density)."], "ground_state": {"method": "r²SCAN", "program": "dft", "energy_above_hull_meV_per_atom": 13, "magnetic_order": "none"}, "notes_on_the_results": {"notes": ["The wavevectors were chosen by the learned potentials PET-OMAD and PET-MAD, which give 8.3 and 8.6 × 10⁻⁶/K for the mean coefficient at 300 K, on structures that the potentials relaxed and DFT didn't. In our tests such a set typically missed a denser one's mean coefficient by 1%, and one time in ten by 4%, and an axis by three times as much.", "No mode at these wavevectors has a negative Grüneisen parameter.", "In DFT the crystal has no imaginary mode at the wavevectors that were calculated for these numbers, near the volume that zero-point motion gives it. The electrons are smeared by 0.25 eV, which can hide an instability that comes from states near the Fermi level. The crystal is stable throughout the zone in the learned potentials PET-OMAD, PET-MAD and PET-OMat, on structures that the potentials relaxed and DFT didn't.", "A separate calculation of its harmonic spectrum, by frozen waves, found no imaginary mode at its own wavevectors.", "The remaining notes are on the crystal's structure and ground state.", "The crystal lies 13 meV per atom above another structure of this formula, one from Alexandria in space group I4/mcm too but with its atoms arranged differently."]}, "run_times": {"this_property": ["The learned potential PET-OMAD, relaxation, and quasi-harmonic phonons in supercells (16-atom unit cell): 2.1 min on 4 vCPUs (AMD EPYC).", "The learned potential PET-MAD, relaxation, and quasi-harmonic phonons in supercells (16-atom unit cell): 3.0 min on 4 vCPUs (AMD EPYC).", "The learned potential PET-OMat, relaxation, and quasi-harmonic phonons in supercells (16-atom unit cell): 2.0 min on 4 vCPUs (AMD EPYC).", "r²SCAN single point, 16 runs (16 atoms, 160 k-points): 17 to 26 s each on 4 vCPUs (AMD EPYC), summing to 6.1 min.", "r²SCAN single point, 68 runs (32 atoms): from 31 s (60 k-points) to 56 s (72 k-points) on 16 vCPUs (AMD EPYC), summing to 51 min.", "Together these used 14 vCPU-hours."]}}